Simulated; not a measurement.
{"formula": "Cu2Ga2TeSe3", "space_group": "C2", "property": "refractive index and optical absorption", "method": {"name": "r²SCAN by independent particles, moved to HSE06's gap, without excitons, local fields, phonons or spin–orbit coupling", "program": "dft", "known_error": "In our tests on 54 crystals with direct gaps over 1.2 eV, it missed the refractive index measured below the gap by 3% on average, while Abbe numbers were about a quarter too high, and absorption near the edge was often only half the measured."}, "notes": ["The onsets share the error of HSE06's gap. In our tests on 80 compounds of Cu or Ag, HSE06 missed the measured gap by 0.35 eV on average, and was usually too narrow.", "The remaining notes are on the crystal's structure and ground state.", "r²SCAN puts Cu's and Ag's filled d levels too high, so such a compound's gap is typically 0.6 to 1.1 eV too narrow, and can close."], "caution": "Some of these results are doubtful; see the notes after them.", "structure": {"cell": {"a": 12.649, "b": 5.708, "c": 5.725, "beta": 116.44}, "sites": [["Cu", "4c", 0.1316, 0, 0.8687], ["Ga", "4c", 0.1282, 0.5234, 0.3879], ["Te", "2a", 0, 0.2505, 0], ["Se", "2b", 0, 0.77, 0.5], ["Se", "4c", 0.2498, 0.2641, 0.7513]], "relaxed_in": "r²SCAN", "starting_structure": "a calculated one from the Open Quantum Materials Database"}, "values": {"refractive_index_at_long_wavelengths": 2.96, "electronic_permittivity": 8.75, "refractive_index_at_589_nm": 3.38, "refractive_index_at_589_nm_by_polarisation": {"at 52° from c": 3.33, "along b": 3.38, "at 25° from a": 3.41}, "birefringence_at_long_wavelengths": 0.024, "birefringence_at_589_nm": 0.076, "abbe_number": null, "onset_of_direct_absorption_at_1_per_μm_eV": 1.38, "onset_above_band_gap_eV": 0.08, "onset_of_direct_absorption_at_10_per_μm_eV": 2.37, "direct_absorption_at_589_nm_per_μm": 6.3, "efficiency_of_an_ideal_solar_cell_0.5_μm_thick_by_direct_absorption_percent": 30.8}, "ground_state": {"method": "r²SCAN", "program": "dft", "energy_above_hull_meV_per_atom": 14, "magnetic_order": "none"}, "notes_on_the_results": {"notes": ["Every transition is moved up by 0.73 eV, which makes the least direct gap 1.29 eV, as in HSE06. That is also its band gap.", "The transition across r²SCAN's least direct gap, at Γ, is allowed: its Kane energy 2|p|²/m is 2.3 eV, as a mean over polarisations. Another strong transition lies only 0.10 eV higher, and isn't counted.", "Some polarisation reaches 1 per μm at 1.32 eV, and at 1.44 eV all of them do, a spread of 0.12 eV.", "Up to 8 eV, the mean ε₂, smoothed, has peaks of 8.9 at 2.8 eV, 8.2 at 4.8 eV, 10 at 5.8 eV and 10 at 6.5 eV.", "Light of 589 nm lies above the direct gap, so the index there is the real part of a complex one, which we haven't tested and which can change fast with the wavelength. The mean index rises by 0.5462 from 656 to 486 nm, for an Abbe number of 4.4, which doesn't count, since the crystal absorbs at or near those wavelengths.", "Sunlight (AM1.5G) offers 36.0 mA/cm² above the band gap of 1.29 eV, of which a film 500 nm thick on a mirror, with no reflection at its front, absorbs 33.5. With only the radiative loss of a perfect absorber with that gap, a film's efficiency would be 30.8%. That is as uncertain as the absorption near the edge.", "The shift exceeds the gap that it corrects, so the strength of the absorption near the edge is uncertain. If p, d or f levels of Te form a band edge, spin–orbit coupling mixes them, which can shrink the spread between polarisations.", "Spin–orbit coupling, which is left out, narrows the least direct gap by 0.10 eV, and may move the onsets by as much."]}, "run_times": {"this_property": ["HSE06 single point (8 atoms, 75 k-points): 50 s on 16 vCPUs (AMD EPYC).", "r²SCAN single point with independent-particle optics, 2 runs (8 atoms, 200 k-points): 29 s (1 k-point for the optics, 13 empty bands) and 18 min (35 empty bands) on 4 vCPUs (AMD EPYC).", "Together these used 86 vCPU-minutes."]}}